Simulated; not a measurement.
{"formula": "Tb2O2S", "space_group": "P-3m1", "property": "large polarons", "method": {"name": "r²SCAN, by Fröhlich's model and Feynman's solution of it, from the band masses, the Born charges and the vibrations at Γ", "program": "our DFT code", "known_error": "In our tests on six simple semiconductors and halides, the electrons' coupling lay within 20% of the value that follows from measurements in five (listed by Devreese, arXiv:cond-mat/0004497) and was half of it in CuCl (whose measured phonon we took from memory), and holes, edges of d or f bands and compounds of Pb, Bi or Po weren't tested; none of those tests used our PAW files with 4f in the core."}, "notes": ["With 4f held in the core, the band edges are those of the other electrons, and the real crystal may have a 4f level between them.", "Masses are in electron masses, at the polar phonons' energy from each band edge, and α is the Fröhlich coupling. The model leaves out short-range forces, which can trap a carrier whatever its α.", "The remaining notes are on the crystal's structure and ground state.", "Tb is calculated as trivalent, with its 4f electrons held in the core, so their moment and levels are left out. Its PAW file is pslibrary's, regenerated with an added f projector that was set by agreement with VASP.", "Tb's filled 4f level can really lie above the anions' bands, and narrow the gap greatly.", "The gap in r²SCAN is usually too narrow, unless a real 4f level lies inside it."], "structure": {"cell": {"a": 3.812, "c": 6.618}, "sites": [["Tb", "2d", "1/3", "2/3", 0.2827], ["O", "2d", "1/3", "2/3", 0.6289], ["S", "1a", 0, 0, 0]], "relaxed_in": "r²SCAN", "starting_structure": "a calculated one from the Materials Project"}, "values": {"electron_frohlich_coupling": 1.65, "electron_polaron_binding_meV": 97, "electron_polaron_mass_m_e": 0.9, "hole_frohlich_coupling": 2.37, "hole_polaron_binding_meV": 141, "hole_polaron_mass_m_e": null, "mean_longitudinal_polar_phonon_meV": 57}, "ground_state": {"method": "r²SCAN", "program": "our DFT code", "energy_above_hull_meV_per_atom": 0, "magnetic_order_without_4f_moments": "none"}, "notes_on_the_results": {"notes": ["ε∞ is 4.80 and ε₀ is 13.0, and 1/ε∞ − 1/ε₀, as a mean over directions, is 0.132. The longitudinal polar modes that screen most lie between 34 and 68 meV.", "Electrons, at K: the conductivity mass is 0.66, and α uses ⟨√m⟩² = 0.65. Summed over the polar modes, α is 1.65, and with a mean phonon of 58 meV the length √(ħ/2mω) is 10.1 Å. The polaron is bound by 97.0 meV, and its mass is 0.90.", "Holes, at A: the conductivity mass is 1.2, and α uses ⟨√m⟩² = 1.3, over 2 bands. Summed over the polar modes, α is 2.37, and with a mean phonon of 58 meV the length √(ħ/2mω) is 7.0 Å. The polaron is bound by 141 meV, and its mass is 2.1. With the band's anisotropy, the coupling adds to the polaron's mass, to first order, as α = 2.81 would in a round band. The bands' mixing, which is left out, would make the polaron heavier. By direction and band, the masses run from about 0.55 to 9.6 or more, so one mass stands for them only roughly. The conductivity mass and the polaron's mass are unsure, since they depend on how the band is interpolated and averaged between the calculated directions. The band is no ellipsoid, and by a rough estimate its warping could change the polaron's mass by over a fifth. So the polaron's mass counts as no value.", "Each band within 0.12 eV of an edge is calculated out to 0.4 Å⁻¹ from it, and interpolated smoothly between the calculated directions. The conductivity mass is from the carriers' mean squared speed in those bands, by Boltzmann's weights. Their kT is set to two fifths of the phonons' energy, so that a parabolic band's current would be carried at that energy.", "For the coupling and the range of masses, a band is taken as a parabola in each direction, which understates α and the polaron's mass where it flattens further out. Where it doesn't reach the phonons' energy, the parabola is fitted where it comes nearest to that, and is rough. In the coupling, a split-off band counts by its Boltzmann factor at 300 K, or is left out if it's over 0.04 eV away and flat in some direction. A polaron's mass is the conductivity mass times the factor that Feynman's whole solution gives for the ellipsoid that best fits its band."]}, "run_times": {"this_property": ["Our DFT code, r²SCAN DFPT Γ-point phonons, permittivity and Born charges with their ground state (5 atoms, 144 k-points, 144-point k-mesh for the field's response in a reduced basis, 400-point k-mesh for the sum of the electric susceptibility): 47 s on 4 vCPUs (AMD EPYC).", "Our DFT code, r²SCAN single point with band energies, 2 runs (5 atoms, 144 k-points): 7 s (bands at 70 k-points) and 7 s (bands at 56 k-points) on 4 vCPUs (AMD EPYC).", "Together these used 4.1 vCPU-minutes."]}}